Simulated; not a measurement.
{"material": "Fm-3m Au(111) on P6₃/mmc Hf(0001)", "family": "joints between two conductors", "design": {"substrate": "Hf", "film": "Au", "fit": 1}, "method": "One abrupt interface between two stoichiometric slabs in vacuum, at 0 K, with the film strained to the substrate. Indices are on the axes of each space group's standard setting. Each crystal was relaxed beforehand in r²SCAN+rVV10 in VASP. The learned potential PET-MAD ranked its faces and endings, and with D3 chose the arrangement, and but for magnetic metals and some other magnets set the film's thinning and inner displacements and each slab's far face, which DFT holds as they are. r²SCAN+rVV10 in our DFT code (PAW, 480 eV, dipole correction) relaxed up to 6 Å on each side of the interface, and the same atoms of each slab alone, for up to three pairs of endings. The values are those of the pair with the highest work of separation less the cost of its two cuts, which is the potential's less what the bare slabs gain in DFT.", "check_against_measurements": {"summary": "The works were compared with published values for 30 pairs. The 6 pairs of solid elements, whose values rest on estimated surface energies, were 0.27 J/m² off (root mean square), but the 24 of a metal on a carbide, nitride or boride, mostly measured as liquid drops and then raised by 28% (the median by which the solid metals' calculated surface energies exceed their liquids' measured surface tensions), were 1.3 J/m² too high on average, and their differences hardly beat predicting none (1.15 against 1.26 J/m²). The work functions of 41 faces, nearly all of elements, were 0.31 eV off, and 0.11 eV too low on average. Works between other compounds, and the distance, are unchecked. About a fifth of the library was added after this comparison: most of its magnets, ordered alloys and semimetals, every crystal of over 24 atoms, and those with Pr, Nd or a noble gas.", "properties": {"work of separation": {"bar": "missed, with an error in a change of 1.18 J/m², against a bar of 0.45 and 1.44 for predicting no change", "least_change_taken_as_resolved": "1.45 J/m²"}, "contact potential": {"bar": "missed, with an error in a change of 0.41 eV, against a bar of 0.30 and 0.82 for predicting no change", "least_change_taken_as_resolved": "0.45 eV"}}}, "warnings": ["Nothing tests how far the two crystals would react in time, or whether this interface could be grown. Other faces, endings or oxygen contents can give very different values."], "substrate": {"formula": "Hf", "space_group": "P6_3/mmc", "lattice_lengths_A": [3.183, 3.183, 5.022], "face": "(0001)", "cells_in_the_ending": 1, "outer_planes_before_relaxing": "Hf, Hf at 2.5 Å", "bare_work_function_eV": 4.62}, "film": {"formula": "Au", "space_group": "Fm-3m", "lattice_lengths_A": [4.112, 4.112, 4.112], "face": "(111)", "cells_in_the_ending": 1, "outer_planes_before_relaxing": "Au, Au at 2.4 Å", "note": "The lattice lengths are the unstrained crystal's, and the bare levels the strained film's.", "bare_work_function_eV": 5.37}, "fit": "9 cells of Au(111) on 7 of Hf(0001), with [1-10] along [5-4-10], in 61.4 Å² and 80 atoms; the film is strained by −3.5% and −3.5% in the plane and +4.6% along its normal", "values": {"work_of_separation_J_per_m2": 3.78, "shortest_distance_across_A": 2.73, "contact_potential_eV": 0.75}, "standard_errors": {}, "definitions": {"work_of_separation_J_per_m2": "The energy to part the interface into two relaxed slabs, with the film still strained.", "shortest_distance_across_A": "The shortest distance between an atom of the substrate and one of the film.", "contact_potential_eV": "The film's work function less the substrate's, on the bare faces that join."}, "search": ["the learned potential PET-MAD, with D3's dispersion, relaxed 32 placings, and has a work of separation of 3.79 J/m² for this one", "Hf ends, before relaxing and in one cell of its face, in Hf, Hf at 2.5 Å"], "other_endings": [], "bonding": "shortest distance across 2.73 Å (Au–Hf, the film's atom first); contacts within 1.17 times their covalent radii and 0.7 Å of both atoms' shortest: Au–Hf 30.9 per nm² at 2.73–3.18 Å", "structure": {"cell_A": [[-1.591, 8.269, 0.0], [-6.365, -5.513, 0.0], [0.0, 0.0, 35.84]], "symbols": "Hf Hf Hf Hf Hf Hf Hf Hf Hf Hf Hf Hf Hf Hf Hf Hf Hf Hf Hf Hf Hf Hf Hf Hf Hf Hf Hf Hf Hf Hf Hf Hf Hf Hf Hf Au Au Au Au Au Au Au Au Au Au Au Au Au Au Au Au Au Au Au Au Au Au Au Au Au Au Au Au Au Au Au Au Au Au Au Au Au Au Au Au Au Au Au Au Au", "substrate_atoms": 35, "positions_from_the_learned_potential_A": [[-3.19, -1.84, 6.64], [-4.77, -0.92, 9.06], [-3.18, -1.84, 11.63], [-4.78, -0.93, 14.13], [-3.24, -1.86, 16.6], [-4.78, 0.92, 6.64], [-6.37, 1.84, 9.06], [-4.77, 0.92, 11.63], [-6.38, 1.8, 14.15], [-4.74, 0.87, 16.61], [-1.59, 0.92, 6.64], [-3.18, 1.84, 9.06], [-1.59, 0.92, 11.63], [-3.18, 1.87, 14.19], [-1.52, 0.98, 16.61], [-3.19, 3.67, 6.64], [-4.77, 4.59, 9.06], [-3.18, 3.68, 11.63], [-4.74, 4.57, 14.18], [-3.19, 3.66, 16.77], [-6.37, 3.67, 6.64], [-6.37, -3.68, 9.06], [-6.37, 3.68, 11.63], [-6.33, -3.67, 14.16], [-6.35, 3.59, 16.6], [-6.37, -1.84, 6.64], [-1.59, 4.59, 9.06], [-6.37, -1.84, 11.63], [-1.62, 4.58, 14.19], [-6.35, -1.78, 16.62], [-1.59, 6.43, 6.64], [-1.59, -0.92, 9.06], [-1.59, 6.43, 11.63], [-1.62, -0.89, 14.16], [-1.69, 6.46, 16.61], [-3.69, -2.1, 29.2], [-4.22, -3.64, 26.64], [-4.22, 4.94, 24.15], [-3.69, -2.09, 21.58], [-4.18, -3.48, 19.0], [-4.22, 0.65, 29.2], [-4.75, -0.88, 26.64], [-3.16, -0.57, 24.15], [-4.24, 0.65, 21.59], [-4.75, -0.87, 18.93], [-4.75, 3.41, 29.2], [-5.28, 1.88, 26.64], [-3.69, 2.19, 24.15], [-4.79, 3.41, 21.73], [-5.33, 2.06, 19.02], [-1.57, -0.26, 29.2], [-2.1, -1.8, 26.64], [-2.1, 6.78, 24.15], [-1.57, -0.26, 21.55], [-3.53, 6.46, 19.02], [-2.1, 2.49, 29.2], [-2.63, 0.96, 26.64], [-1.04, 1.27, 24.15], [-2.08, 2.46, 21.73], [-2.8, 0.96, 19.03], [-2.63, 5.25, 29.2], [-3.16, 3.71, 26.64], [-1.57, 4.02, 24.15], [-2.61, 5.29, 21.74], [-3.16, 3.75, 19.5], [-5.81, -3.94, 29.2], [-6.34, -5.47, 26.64], [-6.34, 3.11, 24.15], [-5.81, -3.94, 21.55], [-6.34, -5.47, 18.88], [-6.34, -1.18, 29.2], [-6.88, -2.72, 26.64], [-5.28, -2.41, 24.15], [-6.33, -1.19, 21.59], [-0.63, 2.67, 19.06], [-6.87, 1.57, 29.2], [-7.41, 0.04, 26.64], [-5.81, 0.35, 24.15], [-6.88, 1.58, 21.54], [-7.3, -0.07, 19.02]], "relaxed_positions_A": [[-3.19, -1.84, 6.64], [-4.77, -0.92, 9.06], [-3.18, -1.84, 11.63], [-4.77, -0.93, 14.13], [-3.22, -1.84, 16.59], [-4.78, 0.92, 6.64], [-6.37, 1.84, 9.06], [-4.77, 0.92, 11.63], [-6.39, 1.81, 14.16], [-4.76, 0.87, 16.59], [-1.59, 0.92, 6.64], [-3.18, 1.84, 9.06], [-1.59, 0.92, 11.63], [-3.18, 1.88, 14.2], [-1.54, 0.95, 16.61], [-3.19, 3.67, 6.64], [-4.77, 4.59, 9.06], [-3.18, 3.68, 11.63], [-4.73, 4.58, 14.19], [-3.18, 3.65, 16.72], [-6.37, 3.67, 6.64], [-6.37, -3.68, 9.06], [-6.37, 3.68, 11.63], [-6.34, -3.68, 14.16], [-6.35, 3.61, 16.58], [-6.37, -1.84, 6.64], [-1.59, 4.59, 9.06], [-6.37, -1.84, 11.63], [-1.63, 4.58, 14.19], [-6.34, -1.81, 16.58], [-1.59, 6.43, 6.64], [-1.59, -0.92, 9.06], [-1.59, 6.43, 11.63], [-1.61, -0.88, 14.17], [-1.66, 6.45, 16.59], [-3.68, -2.13, 29.16], [-4.21, -3.67, 26.6], [-4.21, 4.91, 24.11], [-3.69, -2.12, 21.56], [-4.18, -3.46, 18.98], [-4.21, 0.62, 29.16], [-4.74, -0.91, 26.6], [-3.15, -0.6, 24.11], [-4.23, 0.6, 21.57], [-4.8, -0.86, 18.9], [-4.74, 3.38, 29.16], [-5.28, 1.85, 26.6], [-3.68, 2.16, 24.11], [-4.8, 3.38, 21.71], [-5.29, 2.08, 19.01], [-1.56, -0.29, 29.16], [-2.09, -1.83, 26.6], [-2.09, 6.75, 24.11], [-1.55, -0.3, 21.52], [-3.56, 6.49, 19.03], [-2.09, 2.46, 29.16], [-2.62, 0.93, 26.6], [-1.03, 1.24, 24.11], [-2.1, 2.42, 21.71], [-2.79, 0.92, 19.05], [-2.62, 5.22, 29.16], [-3.15, 3.68, 26.6], [-1.56, 3.99, 24.11], [-2.61, 5.25, 21.74], [-3.15, 3.77, 19.45], [-5.81, -3.97, 29.16], [-6.34, -5.5, 26.6], [-6.34, 3.08, 24.11], [-5.82, -3.98, 21.47], [-6.31, -5.48, 18.84], [-6.34, -1.21, 29.16], [-6.87, -2.75, 26.6], [-5.28, -2.44, 24.11], [-6.34, -1.24, 21.56], [-0.65, 2.66, 19.0], [-6.87, 1.54, 29.16], [-7.4, 0.01, 26.6], [-5.81, 0.32, 24.11], [-6.87, 1.53, 21.48], [-7.33, -0.05, 19.04]], "largest_force_eV_per_A": 0.019}, "run_times": ["structure search with the learned potential PET-MAD and D3 (80 atoms): 132 s on 16 vCPUs (AMD EPYC).", "r²SCAN+rVV10 relaxation of a slab in our DFT code, 3 runs (35 to 80 atoms): 43 to 164 s each on 16 vCPUs (AMD EPYC).", "r²SCAN+rVV10 single point of a slab in our DFT code, 3 runs (35 to 80 atoms): 124 to 583 s each on 16 vCPUs (AMD EPYC, Intel Xeon)."]}